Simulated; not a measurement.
{"subject": "Diffusion of one Y adatom on Ru(10-10)", "series": ["Adatoms on Ru(10-10), in which the adatom changes", "Y adatoms on metals' hcp (10-10) faces, in which the substrate's metal changes"], "substrate": "The cell has Ru₆₄ and one adatom, in 10.76 × 8.49 Å at 90°, and is 23.3 Å high. It was cut from the hcp crystal (a = 2.691 Å in PBEsol, and r²SCAN+rVV10's c/a of 1.577), with close-packed rows along x, and its lowest 24 atoms are held. The clean slab was relaxed in each semilocal method, also from one random shake, which found nothing lower by over 0.02 eV. No other reconstruction was tried, whatever the real face does.", "method": {"PBEsol": "Plane-wave PAW in the DFT code, with a cutoff of 420 eV (the middle of a smooth one), 3 × 4 k-points shifted off Γ, Gaussian smearing of 0.15 eV extrapolated to zero, and a dipole correction. Sites and saddles were run without spin, unless a test of each found a lower magnetic state. Each site and saddle is converged to 0.03 eV/Å on DFT's own forces, and each saddle's DFT curvature along its path is negative or nearly zero, unless a doubt says otherwise. Forces had an SCF tolerance of 1e-6 eV an atom, which is looser than the default. Each energy had the default, and the program's search for lower electronic states. In a magnetic slab that search keeps the order of the slab's moments.", "r²SCAN+rVV10": "Converged in the same way at its own lattice constant (+0.2%), with a cutoff of 450 eV. Its points began at PBEsol's, and it had no search of its own for other sites or paths.", "RPBE": "Converged in the same way at its own lattice constant (+1.6%), with a cutoff of 420 eV. Its points began at PBEsol's, and it had no search of its own for other sites or paths.", "search": "The learned potential PET-MAD-S v1.6.0, corrected to this case's 22 PBEsol points, proposed the structures. From 10 unlike places it found 1 site and traced 2 paths between sites, and 2 exchanges with one surface atom, of which DFT followed the lowest if it came within about 0.6 eV of the hops. Every energy here is DFT's, but which sites a saddle joins, and the stability of each point in other directions, rest on that corrected potential. An exchange that DFT didn't follow can still end far below the adatom's lowest site.", "left_out": "The energies have no zero-point or thermal part, and no spin–orbit coupling. The cell is neutral, and the surface has no defects but those named."}, "known_errors": ["Against 87 measured barriers on flat faces, mostly of metals, r²SCAN+rVV10's median error is 26% (0.08 eV), more often too high than too low, which misses our mark of 20%. Between cases that share an adatom or a substrate and differ by over 0.1 eV, it has the right order in 169 of 186 pairs, with a mean error of 47% of the mean difference. The measurements have errors too, and those of different laboratories sometimes differ severalfold. On the 67 that all three have, the median errors are 25% in r²SCAN+rVV10, 26% in PBEsol and 19% in RPBE.", "Against 26 measured adsorption energies of metal atoms, nearly all on metals, r²SCAN+rVV10's median error is 26% (0.53 eV; always guessing the measured median gives 15%), and it binds too strongly in 21. That misses our mark of 10%.", "A harder search from other starts, begun on another potential, was made for 24 random cases of this sort. It changed none of 31 barriers by over 0.03 eV, and 2 more had a value in only one of the searches. Rearranged structures are only met by chance, and it met one over 0.1 eV below the usual search's lowest in 1 of those cases. In one its lowest site was 1.6 eV (20%) higher.", "In 15 random cases on flat metals, two more layers with a finer k-mesh and more vacuum changed barriers by a mean of 0.01 eV (2% of their mean size) and at most 0.03 eV, and adsorption energies by a mean of 0.04 eV (1% or less of their mean size) and at most 0.14 eV. In 1 case the larger cell gave no barrier. In one more the two cells' lowest sites were unlike structures, 2.8 eV apart.", "In 11 random cases on flat metals, a wider cell changed barriers by a mean of 0.01 eV (3% of their mean size) and at most 0.07 eV, and adsorption energies by a mean of 0.04 eV (1% of their mean size) and at most 0.11 eV. In one more the two cells' lowest sites were unlike structures, 1.1 eV apart."], "meanings": "An adsorption energy is from the clean slab and the free atom, and is negative where the atom binds. A barrier for hopping is the highest saddle on the lowest route that was found from the adatom's lowest site to a copy of it, less that site's energy. A structure counts as rearranged, and not as a site, if an atom of the slab has left its place, or if the adatom lies over 2 Å below where it would touch the slab from above (by covalent radii).", "doubts": ["Some of these results are doubtful; see the notes after them."], "energies_eV": {"barrier for hopping, in the easiest direction": {"PBEsol": 0.112, "r²SCAN+rVV10": 0.074, "RPBE": 0.103}, "barrier for hopping, in any other direction": {"PBEsol": 1.167, "r²SCAN+rVV10": 1.2, "RPBE": 1.045}, "adsorption energy": {"PBEsol": -6.738, "r²SCAN+rVV10": -6.498, "RPBE": -5.614}}, "agreement_between_methods": ["The barrier for hopping spans 0.038 eV among these 3 methods, or 39% of their mean size.", "The adsorption energy spans 1.124 eV among these 3 methods, or 18% of their mean size.", "They agree on the sign of each energy that more than one of them gives."], "rates_per_second": {"about": "At 25, 100, 250 and 400 °C, for crossing one copy of that saddle from the site that its barrier counts from, by transition-state theory with no tunnelling or recrossing. Every method takes PBEsol's prefactors, which treat the adatom alone, on a held slab, as a quantum harmonic oscillator. The prefactors haven't been checked against measurements, and an error of 0.1 eV in a barrier changes a rate 49-fold at 25 °C and 5.6-fold at 400 °C.", "hopping, in the easiest direction": {"prefactor": "9.3e11, 9.3e11, 9.3e11, 9.3e11 (from vibrations of 1.0, 2.1 and 5.8 THz at the site, and 2.5 and 5.3 THz across the saddle)", "note": "The barrier is under 3 kT from 25 °C in r²SCAN+rVV10, and from 250 °C in PBEsol and RPBE. The motion is then no longer by separate hops, and the rate is only a scale.", "PBEsol": "1.2e10, 2.9e10, 7.7e10, 1.3e11", "r²SCAN+rVV10": "5.2e10, 9.3e10, 1.8e11, 2.6e11", "RPBE": "1.7e10, 3.8e10, 9.5e10, 1.6e11", "fastest_over_slowest": "4.4, 3.3, 2.3, 1.9"}, "hopping, in any other direction": {"prefactor": "1.1e12, 1.1e12, 1.1e12, 1.1e12 (from vibrations of 1.0, 2.1 and 5.8 THz at the site, and 2.1 and 5.5 THz across the saddle)", "PBEsol": "2.0e-8, 1.8e-4, 6.0e0, 1.9e3", "r²SCAN+rVV10": "5.5e-9, 6.5e-5, 2.9e0, 1.1e3", "RPBE": "2.3e-6, 8.1e-3, 9.0e1, 1.6e4", "fastest_over_slowest": "4.2e2, 1.2e2, 31, 14"}}, "routes_in_PBEsol": {"barrier for hopping, in the easiest direction": "The route runs along the close-packed rows. On the corrected potential the route has 1 move, of 2.7 Å, and advances by (-2.7, 0.0) Å.", "barrier for hopping, in any other direction": "The route runs across the close-packed rows. On the corrected potential the route has 1 move, of 4.2 Å, and advances by (0.0, 4.2) Å."}, "sites_and_saddles_in_PBEsol": {"lowest site": {"place": "a hollow of the trough", "nearest_neighbours_A": "1 Ru at 2.52", "height_over_the_clean_slab's_outermost_atom_A": 1.74, "most_displaced_atom_of_the_slab": "Ru, by 0.12 Å", "adatom's_Bader_charge_e": 1.36, "adatom's_Hirshfeld_moment_muB": 0.0, "change_in_the_work_function_eV": -1.2, "atoms_around_the_adatom_A": "Y 0.00 0.00 0.00; Ru 0.00 0.00 -2.52; Ru 1.33 -2.13 -1.71; Ru 1.33 2.13 -1.71; Ru -1.33 -2.13 -1.71; Ru -1.33 2.13 -1.71; Ru 2.68 0.00 -2.37; Ru -2.68 0.00 -2.37"}, "saddle of the hop in the easiest direction": {"energy_over_the_lowest_site_eV": 0.112, "place": "a long bridge, in the trough", "nearest_neighbours_A": "2 Ru at 2.76, 1 Ru at 2.80, 1 Ru at 2.81", "height_over_the_clean_slab's_outermost_atom_A": 1.76, "most_displaced_atom_of_the_slab": "Ru, by 0.05 Å", "adatom's_Bader_charge_e": 1.35, "adatom's_Hirshfeld_moment_muB": 0.0, "change_in_the_work_function_eV": -1.24, "adatom's_rough_share_of_the_motion_along_the_path": 0.98, "atoms_around_the_adatom_A": "Y 0.00 0.00 0.00; Ru 0.00 2.14 -1.74; Ru 0.00 -2.14 -1.74; Ru -1.38 0.00 -2.44; Ru 1.38 0.00 -2.44; Ru -2.68 2.13 -1.73; Ru -2.68 -2.14 -1.73; Ru 2.68 2.13 -1.73; Ru 2.68 -2.14 -1.73"}, "saddle of the hop in another direction": {"energy_over_the_lowest_site_eV": 1.167, "place": "a short bridge, on a row", "nearest_neighbours_A": "2 Ru at 2.53", "height_over_the_clean_slab's_outermost_atom_A": 2.1, "most_displaced_atom_of_the_slab": "Ru, by 0.06 Å", "adatom's_Bader_charge_e": 1.21, "adatom's_Hirshfeld_moment_muB": 0.0, "change_in_the_work_function_eV": -1.41, "adatom's_rough_share_of_the_motion_along_the_path": 0.99, "atoms_around_the_adatom_A": "Y 0.00 0.00 0.00; Ru -1.39 0.00 -2.11; Ru 1.40 0.00 -2.11; Ru 0.00 2.13 -2.73; Ru 0.00 -2.14 -2.73; Ru 0.00 0.00 -4.31"}}, "clean_surface": {"work_function_eV": {"PBEsol": 4.86, "r²SCAN+rVV10": 4.87, "RPBE": 4.57}, "top_layer's_d_band_centre_from_the_Fermi_level_eV": {"PBEsol": {"Ru": -1.56}}, "largest_Hirshfeld_moment_of_an_atom_muB": {"PBEsol": 0.0, "r²SCAN+rVV10": 0.99, "RPBE": 0.15}}, "free_atom": {"moment_muB": {"PBEsol": 1.0, "r²SCAN+rVV10": 1.0, "RPBE": 1.0}}, "notes_on_the_results": {"doubts": ["For the saddle of the hop in another direction, the program warned in r²SCAN+rVV10 that it couldn't confirm the electronic state as the lowest.", "For the lowest site and clean slab, the program warned in RPBE that it couldn't confirm the electronic state as the lowest.", "The clean slab is magnetic in r²SCAN+rVV10 (up to 0.99 μB on an atom) and RPBE (up to 0.15 μB on an atom), but not in PBEsol. That magnetism may be an error of the functional, which its values then carry."]}, "run_times": ["r²SCAN+rVV10 relaxation of a bulk metal in the DFT code (2 atoms): 12 s on 8 vCPUs (AMD EPYC).", "r²SCAN+rVV10 relaxation of a clean slab (64 atoms): 2,455 s on 16 vCPUs (AMD EPYC).", "PBEsol relaxation of a bulk metal in the DFT code (2 atoms): 8 s on 8 vCPUs (AMD EPYC).", "PBEsol relaxation of a clean slab, 2 runs (64 atoms): 76 to 280 s each on 16 vCPUs (AMD EPYC).", "search for sites and paths on the learned potential PET-MAD-S v1.6.0 (65 atoms): 162 s on 8 vCPUs (AMD EPYC).", "PBEsol single points that steer the search in the DFT code, 3 runs (65 atoms): 15 to 17 s each on one H100.", "search for sites and paths on the learned potential PET-MAD-S v1.6.0, corrected to the DFT points so far, 2 runs (65 atoms): 235 to 339 s each on 8 vCPUs (AMD EPYC, Intel Xeon).", "PBEsol points that settle a minimum, and its search for lower states, in the DFT code (65 atoms): 62 s on one H100.", "PBEsol points that settle a saddle, and its search for lower states, in the DFT code, 2 runs (65 atoms): 35 to 41 s each on one H100.", "PBEsol single point of a clean slab, with the search for lower states, in the DFT code (64 atoms): 304 s on 16 vCPUs (AMD EPYC).", "PBEsol states of a free atom in the DFT code (1 atoms): 35 s on 8 vCPUs (Intel Xeon).", "PBEsol single points for the adatom's vibrations in the DFT code, 3 runs (65 atoms): 20 to 21 s each on one H100.", "r²SCAN+rVV10 single point of a clean slab, with the search for lower states, in the DFT code (64 atoms): 448 s on 16 vCPUs (AMD EPYC).", "r²SCAN+rVV10 states of a free atom in the DFT code (1 atoms): 132 s on 8 vCPUs (Intel Xeon).", "r²SCAN+rVV10 points that settle a minimum, and its search for lower states, in the DFT code (65 atoms): 53 s on one H100.", "r²SCAN+rVV10 points that settle a saddle, and its search for lower states, in the DFT code, 2 runs (65 atoms): 48 to 59 s each on one H100.", "RPBE relaxation of a bulk metal in the DFT code (2 atoms): 8 s on 8 vCPUs (AMD EPYC).", "RPBE relaxation of a clean slab, 2 runs (64 atoms): 275 to 700 s each on 16 vCPUs (AMD EPYC).", "RPBE single point of a clean slab, with the search for lower states, in the DFT code (64 atoms): 971 s on 16 vCPUs (AMD EPYC).", "RPBE states of a free atom in the DFT code (1 atoms): 20 s on 8 vCPUs (AMD EPYC).", "RPBE points that settle a minimum, and its search for lower states, in the DFT code (65 atoms): 67 s on one H100.", "RPBE points that settle a saddle, and its search for lower states, in the DFT code, 2 runs (65 atoms): 58 to 69 s each on one H100."]}